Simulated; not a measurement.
{"formula": "Nb2Te2S", "space_group": "P2_1/m", "property": "electric field gradients and quadrupole couplings", "method": {"name": "r²SCAN", "program": "dft", "known_error": "In our tests on 74 crystals, 83 quadrupole couplings of various elements lay typically 10% from the measured ones, and within 25% four times in five, though small ones can be far off."}, "notes": ["The gradients are for atoms at rest. Vzz is the tensor's principal value of largest size. A coupling is the size of eQVzz/h, for the isotope's tabulated quadrupole moment Q (Stone, IAEA, INDC(NDS)-0833, 2021). A site's number counts its element's sites in the structure's order.", "Spin–orbit coupling is left out, which can move the gradients at and beside Te. In our tests it moved some heavy elements' by next to nothing, and Bi's in Bi₂Se₃ by over half."], "caution": "Some of these results are doubtful; see the notes after them.", "structure": {"cell": {"a": 6.863, "b": 3.588, "c": 9.593, "beta": 101.96}, "sites": [["Nb", "2e", 0.1094, 0.25, 0.1152], ["Nb", "2e", 0.3274, 0.25, 0.5056], ["Te", "2e", 0.5221, 0.25, 0.2807], ["Te", "2e", 0.9742, 0.25, 0.6608], ["S", "2e", 0.7577, 0.25, 0.0083]], "relaxed_in": "r²SCAN", "starting_structure": "a calculated one, made by putting other elements into a structure from the Materials Project or the Crystallography Open Database and relaxing it with the learned potential PET-OMat"}, "values": {"sites": {"Nb1": {"Vzz_1e21_V_per_m2": -6.65, "asymmetry": 0.68, "Vzz_axis": "towards a neighbouring S", "isotope": "93Nb", "quadrupole_coupling_size_MHz": 51.4, "highest_NQR_line_MHz": 8.24}, "Nb2": {"Vzz_1e21_V_per_m2": 1.69, "asymmetry": 0.77, "Vzz_axis": "along b", "isotope": "93Nb", "quadrupole_coupling_size_MHz": 13.1, "highest_NQR_line_MHz": 2.07}, "Te1": {"Vzz_1e21_V_per_m2": -7.84, "asymmetry": 0.47}, "Te2": {"Vzz_1e21_V_per_m2": 8.3, "asymmetry": 0.47}, "S": {"Vzz_1e21_V_per_m2": 1.84, "asymmetry": 0.98, "isotope": "33S", "quadrupole_coupling_size_MHz": 3.09, "highest_NQR_line_MHz": 1.77}}}, "ground_state": {"method": "r²SCAN", "program": "dft", "energy_above_hull_meV_per_atom": 37, "magnetic_order": "none"}, "notes_on_the_results": {"notes": ["By Löwdin's projections, Nb1's d orbitals hold 4.25 electrons, and dxy + dx²−y² − (dxz + dyz)/2 − dz² is −0.31, with z along the axis of Vzz; Nb2's d orbitals hold 4.37 electrons, and dxy + dx²−y² − (dxz + dyz)/2 − dz² is +0.09, with z along the axis of Vzz. These counts move charge from anions to cations, so they compare only between sites with like neighbours, and to about 0.03 electron. A positive imbalance makes Vzz more positive, but uneven p orbitals, which aren't counted, often outweigh it.", "At Te1, Te2 and S, a coarser mesh of k-points may change the gradient by up to a quarter, or by 0.04 × 10²¹ V/m² where it is small.", "Where the asymmetry is near 1, Vzz's sign and axis say little."]}, "run_times": {"this_property": ["r²SCAN single point with electric field gradients, 2 runs (10 atoms): 19 s (840 k-points) and 34 s (1,820 k-points) on 16 vCPUs (AMD EPYC).", "r²SCAN single point (10 atoms, 392 k-points): 15 s on 16 vCPUs (AMD EPYC).", "Together these used 18 vCPU-minutes."]}}